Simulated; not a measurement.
{"formula": "Rh2MnSn", "space_group": "I4/mmm", "property": "relaxed structure and ground state", "method": {"name": "vdW-DF-cx", "program": "VASP 6.6.1", "in_general": "The crystal is relaxed with density functional theory in VASP, a plane-wave PAW code, using vdW-DF-cx, a nonlocal van der Waals functional, with spin. DFT starts from a learned potential's guess (PET-MAD or PET-OMat) where that lies near the starting structure, and from the starting structure too where the guess goes far. A few collinear magnetic orders are tried wherever a moment survives, and the relaxation keeps the starting symmetry unless such an order lowers it. All this is at 0 K, for perfectly ordered crystals, without zero-point energy, spin–orbit coupling or a Hubbard U. VASP gives the energies, forces and stresses, and our own optimiser moves the atoms and the cell, with the stress corrected for the finite cutoff.", "caveats": ["This functional's exchange is a GGA's, which makes a magnetic insulator's gap far too narrow, or closes it. In our test rev-vdW-DF2 gave NiCl₂ 1.0 eV, where HSE06 gave 4.2."]}, "notes": ["This functional's exchange is a GGA's, which makes a magnetic insulator's gap far too narrow, or closes it. In our test rev-vdW-DF2 gave NiCl₂ 1.0 eV, where HSE06 gave 4.2."], "structure": {"cell": {"a": 4.17, "c": 6.878}, "sites": [["Rh", "4d", 0, 0.5, 0.25], ["Mn", "2a", 0, 0, 0], ["Sn", "2b", 0, 0, 0.5]], "relaxed_in": "vdW-DF-cx", "starting_structure": "a measured one from the Crystallography Open Database", "before_relaxation": {"space_group": "Fm-3m", "cell": {"a": 6.242}, "sites": [["Rh", "8c", 0.25, 0.25, 0.25], ["Mn", "4a", 0, 0, 0], ["Sn", "4b", 0.5, 0.5, 0.5]]}}, "values": {"volume_Å3_per_atom": 14.95, "density_g_per_cm3": 10.54, "formation_energy_eV_per_atom": -0.416, "band_gap_eV": 0.0, "magnetic_order": "antiferromagnetic", "net_spin_moment_μB_per_formula_unit": 0.0, "largest_atomic_spin_moment_μB": 3.68}, "measured": ["The calculation began from the structure of COD 1539535 (Suits, Solid State Communications 18, 423, 1976)."], "notes_on_the_results": {"notes": ["Relaxed Rh₂MnSn: space group I4/mmm, 4 atoms in the primitive cell, 14.95 Å³ per atom, 10.54 g/cm³", "The crystal began in space group Fm-3m with 4 atoms in the primitive cell, and lost some of that symmetry.", "Neighbours: Rh has 4 Mn at 2.70 Å, 4 Sn at 2.70 Å and 4 Rh at 2.95 Å [cuboctahedron]. Mn has 8 Rh at 2.70 Å and 4 Sn at 2.95 Å [cuboctahedron]. Sn has 8 Rh at 2.70 Å and 4 Mn at 2.95 Å [cuboctahedron].", "Formation energy: −0.416 eV per atom, from fcc Rh (space group Fm-3m), antiferromagnetic fcc Mn (space group Fm-3m, not its usual form) and white Sn (space group I4_1/amd; vdW-DF-cx puts this form 56 meV per atom lower than grey Sn).", "Magnetism: antiferromagnetic, with no net moment. Spins are parallel out to 4.17 Å, and opposed in all of the Mn–Mn pairs at 4.53 Å and in none at 5.90 Å. The spins form alternating (001) layers, 3.4 Å apart. In the usual cubic axes of the undistorted crystal, they are (100) layers. The moments within atomic spheres, whose radii are about 0.4 of each atom's shortest bond and so grow with it, are Mn ±3.68, Sn ±0.03 μB.", "This is the lowest state found from six collinear starts. On the structure to which parallel spins first relaxed, rougher runs with fewer k-points give the states these energies in meV per Mn, by the share of Mn–Mn pairs that are opposed: parallel, 0; 1/4 at 4.40 Å and half at 6.22 Å, +38; this order (2/3 at 4.40 Å and none at 6.22 Å), +49; 2/3 at 4.40 Å and 1/3 at 6.22 Å, +51. With each relaxed and with the full k-points, this state lies 49 meV per Mn below parallel spins. The list leaves out further states, from +61 up.", "This order ends lower than in the list, after a relaxation that strains the crystal by up to 10.1%.", "Parallel spins gain 14.4 meV per Mn by a distortion that changes the crystal's symmetry, to which an opposed order led, and the comparison allows for that.", "Band gap (vdW-DF-cx): none, so it is a metal. Its electrons could fill whole bands, but these overlap the next by at least 1.13 eV. The density of states at the Fermi level, averaged over about 0.1 eV, is 0.22 per eV per atom."]}, "run_times": {"this_calculation": ["VASP, vdW-DF-cx single point, 10 runs (spin-polarised): from 23 s (4 atoms, 4×4×4 k-mesh, light settings) to 5.3 min (8 atoms, 384 k-points) on 16 vCPUs (AMD EPYC), summing to 20 min.", "VASP, vdW-DF-cx single point, 2 runs (16 atoms, 128 k-points, spin-polarised, light settings): 3.6 to 5.3 min each on 32 vCPUs (AMD EPYC).", "The learned potential PET-OMat, finite-difference Hessian to precondition DFT's relaxation, 6 runs: from 10 s (4 atoms) to 12 s (8 atoms) on 4 vCPUs (AMD EPYC), summing to 68 s.", "VASP, vdW-DF-cx relaxation, 6 runs (spin-polarised): from 4.0 min (4 atoms, 12×12×12 k-mesh, 3 steps) to 41 min (4 atoms, 7×7×7 k-mesh, 3 steps) on 16 vCPUs (AMD EPYC), summing to 81 min.", "VASP, vdW-DF-cx single point with band energies (8 atoms, 384 k-points, bands at 123 k-points, spin-polarised): 9.8 min on 16 vCPUs (AMD EPYC).", "Together these used 34 vCPU-hours."]}}